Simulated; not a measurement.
{"material": "Mo(110) on Ti-ended CaTiO₃(010) (orthorhombic perovskite structure)", "family": "metal films on oxides and halides", "design": {"metal": "Mo(110)", "substrate": "CaTiO3(010):Ti"}, "interface": "Mo(110) on Ti-ended CaTiO₃(010) (orthorhombic perovskite structure)", "metal_structure": "bcc", "model": "A clean film on a clean face, at 0 K. It is strained to a common cell with at least six of its atoms to a layer, and never to a smaller one or a multiple of that, even where the two lattices match, so it usually meets the face at many different sites. The work of adhesion is the work to part them, or twice the metal's surface energy if that is less. The contact angle follows from it by the Young–Dupré equation.", "method": "r²SCAN+rVV10 with PAW at 450 eV, in the DFT code. The learned potential PET-MAD searched for the face's reconstruction and the film's placing, and DFT relaxed the lowest that it found, with the ceramic's lower half held and the film's outer layers rigid. There is no dipole correction. Each material's crystal and surface energy, and an insulator's band edges, were calculated once beforehand, and aren't among this design's timed runs.", "check_against_measurements": {"summary": "The work of adhesion was compared with published wetting, mostly read at second hand (Harding 1970, Ogino 1973, Li 1992, Gladkikh 2015, and others). Nearly all is of liquid drops, whose works were divided by 0.78, the median ratio of the liquids' measured tensions to the calculated surface energies. On 46 pairs, changes were 0.73 J/m² off, against 0.84 for predicting none, but changes of substrate alone were no better than predicting none, and Fe, Co and Ni on silica came out about 1 J/m² too low. So the least change is supported only for a change of metal. A single contact angle, fitted to all pairs, does better, at 0.60. Pairs that reacted in the laboratory were left out, though some are allowed here, such as Ti on MgO. The angle was not scored, and the height and the barrier are unchecked. Three pairs that were found later, on Y₂O₃ and BaTiO₃, were missed by 0.4 to 0.6 J/m², and leave those figures nearly as they are. Only 16 of the listed crystals were compared, so the rest are unchecked, as are films of Sb, Bi and compounds.", "properties": {"work of adhesion": {"bar": "missed, with an error in a change of 0.73 J/m² where at most 0.45 was allowed, and 73% of signs right where 80% were needed", "least_change_taken_as_resolved": "0.8 J/m²"}}, "failed": {"a work of adhesion's change between two substrates": "an error in a change of 0.68 J/m², against a bar of 0.45 and 0.60 for predicting no change"}}, "known_limit": "The work to part is the strained film's, while the metal's surface energy is the unstrained one. The contact angle, the cap on the work of adhesion and any interface energy therefore mix the two, and may be biased where the strain changes the film's area by over 5%, as it does in this cell. The size of that bias wasn't calculated.", "warnings": ["This face's ending names its highest atoms, or an ionic crystal's highest cation, which needn't make up its whole outer plane.", "A barrier below about 1 eV may be no barrier at all, since r²SCAN's Fermi level stops near its own conduction edge, which lies up to 0.8 eV below HSE06's.", "There is no Hubbard U, and no spin unless the metal is a magnet, so electrons that pass to the oxide's cations are poorly described."], "work_of_adhesion_J_per_m2": 2.08, "work_to_part_J_per_m2": 2.08, "work_to_part_before_sides_relax_J_per_m2": 3.23, "work_to_part_by_PET_MAD_J_per_m2": 1.47, "given_back_as_sides_relax_J_per_m2": {"film": 0.24, "ceramic": 0.92}, "contact_angle_degrees": 113, "metal_surface_energy_J_per_m2": 3.37, "ceramic_surface_energy_mean_of_both_faces_J_per_m2": 1.47, "first_layer_above_highest_ceramic_atom_angstrom": 1.65, "first_layer_to_nearest_ceramic_atom": {"Mo–Ca": {"least_angstrom": 4.26, "mean_angstrom": 4.62, "film_atoms": 9, "film_atoms_near_the_least": 5, "near_means_within_angstrom": 0.35}, "Mo–O": {"least_angstrom": 2.01, "mean_angstrom": 2.47, "film_atoms": 9, "film_atoms_near_the_least": 5, "near_means_within_angstrom": 0.35}, "Mo–Ti": {"least_angstrom": 2.67, "mean_angstrom": 2.96, "film_atoms": 9, "film_atoms_near_the_least": 6, "near_means_within_angstrom": 0.35}}, "in_the_top_angstrom_of_a_cell_of_the_bare_face": "4 O and 2 Ti", "area_angstrom2": 58.2, "film_principal_strains": [-0.0086, -0.0672], "angle_as_laid_between_film_shortest_in_plane_bond_and_face_shortest_repeat_degrees": 45.4, "k_mesh": [3, 3, 1], "electron_barrier_with_HSE06_edges_eV": 0.44, "ceramic_HSE06_gap_on_its_mesh_eV": 3.94, "barrier_range_over_the_middle_atoms_eV": 0.31, "barrier_definition": "The bulk's HSE06 conduction edge, lined up on the electrostatic potential at the slab's middle atoms, less the slab's r²SCAN+rVV10 Fermi level. The range is the span of those atoms' line-ups. That span is between single sites of a thin, relaxed slab, and isn't the mean's error. In 173 test designs the innermost atoms alone moved the mean by at most about 0.25 eV.", "bulk_HSE06_and_r2SCAN_edges_seconds_on_16_CPUs": 83, "crystals": ["CaTiO₃ is indexed in Pnma, with a = 5.435 Å, b = 7.608 Å, c = 5.350 Å, as DFT relaxed it. It started from the Crystallography Open Database's entry 1567488, which PET-MAD relaxed first."], "structure_relaxed_by_PET_MAD": {"cell_angstrom": [[5.35, 5.435, 0.0], [-5.35, 5.435, 0.0], [0.0, 0.0, 33.648]], "elements": ["Ca", "Ca", "Ca", "Ca", "O", "O", "O", "O", "O", "O", "O", "O", "Ti", "Ti", "Ti", "Ti", "O", "O", "O", "O", "Ca", "Ca", "Ca", "Ca", "O", "O", "O", "O", "O", "O", "O", "O", "Ti", "Ti", "Ti", "Ti", "O", "O", "O", "O", "Ca", "Ca", "Ca", "Ca", "O", "O", "O", "O", "O", "O", "O", "O", "Ti", "Ti", "Ti", "Ti", "O", "O", "O", "O", "Ca", "Ca", "Ca", "Ca", "O", "O", "O", "O", "O", "O", "O", "O", "Ti", "Ti", "Ti", "Ti", "O", "O", "O", "O", "Mo", "Mo", "Mo", "Mo", "Mo", "Mo", "Mo", "Mo", "Mo", "Mo", "Mo", "Mo", "Mo", "Mo", "Mo", "Mo", "Mo", "Mo", "Mo", "Mo", "Mo", "Mo", "Mo", "Mo", "Mo", "Mo", "Mo", "Mo", "Mo", "Mo", "Mo", "Mo", "Mo", "Mo", "Mo", "Mo"], "positions_angstrom": [[-2.589, 5.704, 5.69], [2.761, 5.704, 5.69], [-0.084, 2.986, 5.691], [-0.084, 8.421, 5.691], [-2.329, 8.019, 5.5], [-2.329, 2.584, 5.5], [5.006, 5.302, 5.5], [-0.345, 5.302, 5.5], [1.599, 4.331, 7.121], [-3.752, 4.331, 7.121], [1.079, 1.613, 7.121], [1.079, 7.048, 7.121], [2.675, 2.772, 7.351], [-2.675, 2.772, 7.351], [0.002, 0.054, 7.351], [0.002, 5.489, 7.351], [-1.594, 6.518, 7.67], [3.757, 6.518, 7.67], [-1.079, 9.235, 7.67], [-1.079, 3.801, 7.67], [2.71, 5.206, 9.345], [-2.64, 5.206, 9.345], [-0.034, 7.923, 9.345], [-0.034, 2.488, 9.345], [2.278, 2.814, 9.313], [2.278, 8.249, 9.313], [-4.952, 5.531, 9.313], [0.398, 5.531, 9.313], [-1.118, 9.291, 10.911], [-1.118, 3.857, 10.911], [-1.557, 6.574, 10.911], [3.794, 6.574, 10.911], [0.005, 10.854, 11.201], [0.005, 5.419, 11.201], [-2.68, 8.137, 11.201], [2.67, 8.137, 11.201], [1.117, 1.579, 11.523], [1.117, 7.013, 11.523], [1.558, 4.296, 11.523], [-3.793, 4.296, 11.523], [-2.717, 5.638, 13.113], [2.63, 5.653, 13.108], [0.03, 2.934, 13.116], [0.057, 8.363, 13.098], [-2.258, 8.051, 13.172], [-2.275, 2.611, 13.138], [4.944, 5.314, 13.166], [-0.41, 5.336, 13.152], [1.564, 4.303, 14.754], [-3.802, 4.298, 14.74], [1.123, 1.592, 14.774], [1.11, 7.015, 14.734], [2.682, 2.714, 15.006], [-2.705, 2.699, 15.013], [-0.002, -0.022, 15.038], [-0.018, 5.421, 15.036], [-1.557, 6.606, 15.4], [3.807, 6.59, 15.335], [-1.137, 9.314, 15.448], [-1.137, 3.882, 15.331], [2.701, 5.256, 16.883], [-2.63, 5.139, 16.926], [-0.033, 7.875, 16.966], [-0.107, 2.472, 16.846], [2.178, 2.916, 17.048], [2.243, 8.226, 16.931], [-4.899, 5.563, 17.0], [0.449, 5.543, 16.97], [-1.096, 9.269, 18.871], [-1.102, 3.878, 18.411], [-1.589, 6.612, 18.436], [3.867, 6.617, 18.442], [-5.359, 5.331, 18.89], [-0.084, 5.318, 18.856], [2.716, 2.652, 18.806], [2.675, 8.018, 18.844], [1.258, 1.656, 19.722], [0.979, 7.129, 19.122], [1.654, 4.428, 19.42], [-3.646, 4.396, 19.123], [2.992, 12.16, 21.337], [1.868, 9.743, 21.128], [5.996, 12.757, 21.145], [1.204, 14.118, 21.198], [0.126, 11.677, 21.408], [4.258, 14.606, 21.235], [4.725, 10.42, 21.599], [-1.709, 13.391, 21.535], [2.439, 16.418, 21.252], [4.498, 12.551, 23.626], [3.3, 10.105, 23.681], [2.118, 7.679, 23.58], [2.714, 14.324, 23.51], [1.54, 11.906, 23.61], [0.335, 9.472, 23.533], [0.962, 16.164, 23.601], [-0.233, 13.713, 23.685], [-1.443, 11.26, 23.639], [3.02, 12.211, 25.926], [1.831, 9.796, 25.926], [5.992, 12.815, 25.926], [1.236, 14.023, 25.926], [0.047, 11.607, 25.926], [4.209, 14.626, 25.926], [4.803, 10.4, 25.926], [-1.736, 13.419, 25.926], [2.425, 16.438, 25.926], [4.506, 12.513, 28.148], [3.317, 10.098, 28.148], [2.128, 7.682, 28.148], [2.722, 14.324, 28.148], [1.534, 11.909, 28.148], [0.344, 9.494, 28.148], [0.939, 16.136, 28.148], [-0.25, 13.721, 28.148], [-1.439, 11.305, 28.148]]}, "structure_relaxed_by_DFT": {"cell_angstrom": [[5.35, 5.435, 0.0], [-5.35, 5.435, 0.0], [0.0, 0.0, 33.648]], "elements": ["Ca", "Ca", "Ca", "Ca", "O", "O", "O", "O", "O", "O", "O", "O", "Ti", "Ti", "Ti", "Ti", "O", "O", "O", "O", "Ca", "Ca", "Ca", "Ca", "O", "O", "O", "O", "O", "O", "O", "O", "Ti", "Ti", "Ti", "Ti", "O", "O", "O", "O", "Ca", "Ca", "Ca", "Ca", "O", "O", "O", "O", "O", "O", "O", "O", "Ti", "Ti", "Ti", "Ti", "O", "O", "O", "O", "Ca", "Ca", "Ca", "Ca", "O", "O", "O", "O", "O", "O", "O", "O", "Ti", "Ti", "Ti", "Ti", "O", "O", "O", "O", "Mo", "Mo", "Mo", "Mo", "Mo", "Mo", "Mo", "Mo", "Mo", "Mo", "Mo", "Mo", "Mo", "Mo", "Mo", "Mo", "Mo", "Mo", "Mo", "Mo", "Mo", "Mo", "Mo", "Mo", "Mo", "Mo", "Mo", "Mo", "Mo", "Mo", "Mo", "Mo", "Mo", "Mo", "Mo", "Mo"], "positions_angstrom": [[-2.589, 5.704, 5.69], [2.761, 5.704, 5.69], [-0.084, 2.986, 5.691], [-0.084, 8.421, 5.691], [-2.329, 8.019, 5.5], [-2.329, 2.584, 5.5], [5.006, 5.302, 5.5], [-0.345, 5.302, 5.5], [1.599, 4.331, 7.121], [-3.752, 4.331, 7.121], [1.079, 1.613, 7.121], [1.079, 7.048, 7.121], [2.675, 2.772, 7.351], [-2.675, 2.772, 7.351], [0.002, 0.054, 7.351], [0.002, 5.489, 7.351], [-1.594, 6.518, 7.67], [3.757, 6.518, 7.67], [-1.079, 9.235, 7.67], [-1.079, 3.801, 7.67], [2.71, 5.206, 9.345], [-2.64, 5.206, 9.345], [-0.034, 7.923, 9.345], [-0.034, 2.488, 9.345], [2.278, 2.814, 9.313], [2.278, 8.249, 9.313], [-4.952, 5.531, 9.313], [0.398, 5.531, 9.313], [-1.118, 9.291, 10.911], [-1.118, 3.857, 10.911], [-1.557, 6.574, 10.911], [3.794, 6.574, 10.911], [0.005, 10.854, 11.201], [0.005, 5.419, 11.201], [-2.68, 8.137, 11.201], [2.67, 8.137, 11.201], [1.117, 1.579, 11.523], [1.117, 7.013, 11.523], [1.558, 4.296, 11.523], [-3.793, 4.296, 11.523], [-2.71, 5.644, 13.114], [2.631, 5.662, 13.106], [0.036, 2.946, 13.119], [0.057, 8.372, 13.099], [-2.253, 8.055, 13.146], [-2.266, 2.617, 13.112], [4.94, 5.322, 13.14], [-0.407, 5.342, 13.123], [1.568, 4.303, 14.719], [-3.798, 4.3, 14.707], [1.124, 1.594, 14.748], [1.115, 7.018, 14.694], [2.687, 2.712, 14.996], [-2.699, 2.695, 14.998], [0.01, -0.023, 15.027], [0.003, 5.424, 15.028], [-1.554, 6.597, 15.37], [3.801, 6.582, 15.318], [-1.124, 9.303, 15.415], [-1.129, 3.873, 15.303], [2.716, 5.24, 16.881], [-2.621, 5.133, 16.895], [-0.031, 7.875, 16.951], [-0.09, 2.473, 16.822], [2.192, 2.903, 16.995], [2.228, 8.231, 16.895], [-4.893, 5.552, 16.963], [0.476, 5.546, 16.924], [-1.097, 9.271, 18.83], [-1.109, 3.885, 18.344], [-1.568, 6.606, 18.396], [3.874, 6.62, 18.414], [-5.369, 5.356, 18.854], [-0.054, 5.316, 18.826], [2.724, 2.619, 18.753], [2.7, 8.045, 18.785], [1.227, 1.661, 19.622], [0.996, 7.109, 19.098], [1.666, 4.399, 19.346], [-3.669, 4.372, 19.076], [2.965, 12.208, 21.319], [1.866, 9.753, 21.072], [5.995, 12.756, 21.116], [1.174, 14.121, 21.125], [0.12, 11.645, 21.375], [4.244, 14.6, 21.204], [4.711, 10.41, 21.502], [-1.72, 13.396, 21.445], [2.423, 16.398, 21.242], [4.504, 12.528, 23.592], [3.291, 10.078, 23.633], [2.12, 7.68, 23.533], [2.711, 14.312, 23.495], [1.538, 11.902, 23.553], [0.331, 9.475, 23.503], [0.95, 16.14, 23.549], [-0.232, 13.704, 23.628], [-1.445, 11.271, 23.589], [3.016, 12.204, 25.869], [1.827, 9.788, 25.869], [5.988, 12.807, 25.869], [1.232, 14.015, 25.869], [0.043, 11.6, 25.869], [4.205, 14.619, 25.869], [4.799, 10.392, 25.869], [-1.74, 13.411, 25.869], [2.421, 16.43, 25.869], [4.502, 12.505, 28.092], [3.313, 10.09, 28.092], [2.124, 7.674, 28.092], [2.718, 14.317, 28.092], [1.53, 11.902, 28.092], [0.34, 9.486, 28.092], [0.935, 16.128, 28.092], [-0.254, 13.713, 28.092], [-1.443, 11.298, 28.092]]}, "notes_on_the_results": {"warnings": ["The ceramic's top, from which the height is taken, is at its highest O, and 0.53 Å above the bare face's. Of the atoms in its outer 1 Å, 3 of 8 O have risen by 0.26 to 0.53 Å, 2 of 4 Ti have risen by 0.10 to 0.13 Å and 3 of 8 O have sunk by 0.14 to 0.21 Å. The rest have kept their heights within 0.1 Å."]}, "run_times": ["search of a film's placings with PET-MAD (116 atoms): 94 s on 16 vCPUs (AMD EPYC).", "r²SCAN+rVV10 relaxation of a slab, 5 runs (36 to 116 atoms): 19 to 439 s each on 16 vCPUs (AMD EPYC, Intel Xeon).", "r²SCAN+rVV10 levels of a slab (116 atoms): 71 s on 16 vCPUs (AMD EPYC)."]}